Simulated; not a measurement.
{"series": "CHCHCCHC* → CHCHCCH* + C*, on the clean faces of conductors", "what_changes": "the face", "about": "These values are gathered from the members' own records, and the series may have further members that aren't given here. A pair of members is compared in the methods that have both. The methods disagree on it if two put it in opposite orders, each by more than any stated margin, and it's otherwise too close to tell if one is within that margin. Signs are counted likewise. A percentage is null where the mean size is within the margin. Agreement between methods doesn't show that they're right.", "quantities": [{"quantity": "the reaction's energy, in eV", "methods_and_checks": ["Plane-wave PAW DFT. rev-vdW-DF2 made the structures and vibrations, from starts that learned potentials proposed, and r²SCAN+rVV10, optB88-vdW and RPBE are single points on those structures. optB88-vdW is close kin to rev-vdW-DF2, so their agreement shows little, and RPBE has no dispersion, so it binds large fragments too weakly. A star marks what is adsorbed. Each fragment is alone in its cell on a clean face, where a film that grows is crowded and rough. Energies are electronic, with no zero-point energy unless they say so. Against 9 binding energies of H, O and small molecules on Ru, Rh and Ir, derived from measurements, the mean absolute error was 0.33 eV (29% of the mean size) in rev-vdW-DF2, 0.49 (43%) in r²SCAN+rVV10, 0.33 (29%) in optB88-vdW and 0.29 (25%) in RPBE. In rev-vdW-DF2, all of them were too strong. RPBE's error is mostly that of NH₃ and two alkanes, which it binds too weakly or not at all. In rev-vdW-DF2, 7 differences between them of over 0.2 eV (0.61 on average) were 25% off, and 100% had the right sign. So rev-vdW-DF2 missed our pass mark (0.2 eV and 25%, with differences under 50% off and 85% right in sign). Trends between faces are barely tested. No measured case had a halogen, a precursor or a large ligand, or was on Mo or a compound."], "members": [{"member": "NiAl(100)", "rev-vdW-DF2": -0.45, "r²SCAN+rVV10": -0.48, "optB88-vdW": -0.51, "RPBE": -0.46}, {"member": "Rh(100)", "rev-vdW-DF2": -0.91, "r²SCAN+rVV10": -1.01, "optB88-vdW": -0.81, "RPBE": -0.82}, {"member": "tetragonal MoSi₂(110)", "rev-vdW-DF2": -0.05, "r²SCAN+rVV10": -0.17, "optB88-vdW": -0.08, "RPBE": 0.01}], "agreement": {"margin": 0.05, "all methods but RPBE": {"on_each_member's_sign": {"agree": 2, "disagree": 0, "too_close_to_tell": 1}, "on_each_pair's_order": {"agree": 3, "disagree": 0}}, "all methods": {"on_each_member's_sign": {"agree": 2, "disagree": 0, "too_close_to_tell": 1}, "on_each_pair's_order": {"agree": 3, "disagree": 0}}, "r²SCAN+rVV10 against rev-vdW-DF2": {"on_each_member's_sign": {"agree": 2, "disagree": 0, "too_close_to_tell": 1}, "on_each_pair's_order": {"agree": 3, "disagree": 0}, "mean_difference": -0.0833, "mean_absolute_difference_as_percent_of_the_mean_size": 17.7, "mean_absolute_difference_in_changes_between_members_as_percent_of_their_mean_size": 10.5}, "optB88-vdW against rev-vdW-DF2": {"on_each_member's_sign": {"agree": 2, "disagree": 0, "too_close_to_tell": 1}, "on_each_pair's_order": {"agree": 3, "disagree": 0}, "mean_difference": 0.00333, "mean_absolute_difference_as_percent_of_the_mean_size": 13.5, "mean_absolute_difference_in_changes_between_members_as_percent_of_their_mean_size": 18.6}, "RPBE against rev-vdW-DF2": {"on_each_member's_sign": {"agree": 2, "disagree": 0, "too_close_to_tell": 1}, "on_each_pair's_order": {"agree": 3, "disagree": 0}, "mean_difference": 0.0467, "mean_absolute_difference_as_percent_of_the_mean_size": 11.3, "mean_absolute_difference_in_changes_between_members_as_percent_of_their_mean_size": 11.6}}}, {"quantity": "the barrier, as the rise from the reactants to the highest of them, the top and the products, in eV", "methods_and_checks": ["Plane-wave PAW DFT. rev-vdW-DF2 made the structures and vibrations, from starts that learned potentials proposed, and r²SCAN+rVV10, optB88-vdW and RPBE are single points on those structures. optB88-vdW is close kin to rev-vdW-DF2, so their agreement shows little, and RPBE has no dispersion, so it binds large fragments too weakly. A star marks what is adsorbed. Each fragment is alone in its cell on a clean face, where a film that grows is crowded and rough. Energies are electronic, with no zero-point energy unless they say so. Against 15 barriers of small molecules on Ru, Rh, Ir and NiAl, derived from measurements (three are those of functionals that match molecular beams, one of them RPBE), the mean absolute error was 0.41 eV (46% of the mean size) in rev-vdW-DF2, 0.50 (55%) in r²SCAN+rVV10, 0.35 (39%) in optB88-vdW and 0.16 (18%) in RPBE. On average rev-vdW-DF2 put the 7 from the gas 0.56 eV (77%) too low, the 5 splittings on the surface 0.29 eV (31%) too low and the 3 recombinations 0.28 eV (22%) too high. In rev-vdW-DF2, 29 differences between them of over 0.2 eV (0.87 on average) were 58% off, and 86% had the right sign. So rev-vdW-DF2 missed our pass mark (0.2 eV and 25%, with differences under 50% off and 85% right in sign). RPBE met it. Trends between faces are barely tested. No measured case had a halogen, a precursor or a large ligand, or was on Mo or a silicide."], "members": [{"member": "NiAl(100)", "rev-vdW-DF2": 1.2, "r²SCAN+rVV10": 1.23, "optB88-vdW": 1.19, "RPBE": 1.27}, {"member": "Rh(100)", "rev-vdW-DF2": 1.01, "r²SCAN+rVV10": 1.03, "optB88-vdW": 1.14, "RPBE": 1.06}, {"member": "tetragonal MoSi₂(110)", "rev-vdW-DF2": 1.35, "r²SCAN+rVV10": 1.4, "optB88-vdW": 1.35, "RPBE": 1.36}], "agreement": {"margin": 0.05, "all methods but RPBE": {"on_each_member's_sign": {"agree": 3, "disagree": 0}, "on_each_pair's_order": {"agree": 2, "disagree": 0, "too_close_to_tell": 1}}, "all methods": {"on_each_member's_sign": {"agree": 3, "disagree": 0}, "on_each_pair's_order": {"agree": 2, "disagree": 0, "too_close_to_tell": 1}}, "r²SCAN+rVV10 against rev-vdW-DF2": {"on_each_member's_sign": {"agree": 3, "disagree": 0}, "on_each_pair's_order": {"agree": 3, "disagree": 0}, "mean_difference": 0.0333, "mean_absolute_difference_as_percent_of_the_mean_size": 2.8, "mean_absolute_difference_in_changes_between_members_as_percent_of_their_mean_size": 8.8}, "optB88-vdW against rev-vdW-DF2": {"on_each_member's_sign": {"agree": 3, "disagree": 0}, "on_each_pair's_order": {"agree": 2, "disagree": 0, "too_close_to_tell": 1}, "mean_difference": 0.04, "mean_absolute_difference_as_percent_of_the_mean_size": 3.9, "mean_absolute_difference_in_changes_between_members_as_percent_of_their_mean_size": 41.2}, "RPBE against rev-vdW-DF2": {"on_each_member's_sign": {"agree": 3, "disagree": 0}, "on_each_pair's_order": {"agree": 3, "disagree": 0}, "mean_difference": 0.0433, "mean_absolute_difference_as_percent_of_the_mean_size": 3.7, "mean_absolute_difference_in_changes_between_members_as_percent_of_their_mean_size": 17.6}}}]}